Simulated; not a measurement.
{"property": "capture of carriers at a defect's level", "host": "α-quartz SiO₂", "formula": "SiO2", "space_group": "P3_221", "defect": "Cu on a site of Si", "symbol": "Cu_Si", "level": "(+1/0)", "series": ["Capture at the levels of Cu_Si in α-quartz SiO₂", "Capture at the (+1/0) level of Cu_Si in α-quartz SiO₂, alone and with a neighbouring defect", "Capture at the (+1/0) level of defects on a site of Si in α-quartz SiO₂", "Capture at the (+1/0) level of Cu on a cation's site, in several hosts"], "method": "Every value is calculated by DFT, and not measured, in our plane-wave PAW DFT code. Each is under its method's name: the screened hybrid HSE06; DD-r²SCAN, which is r²SCAN with a share of 1/ε∞ = 0.417 of unscreened exact exchange; the middle-range hybrid HISS; or plain r²SCAN, whose gap is too narrow. The cell has 144 sites, on r²SCAN's lattice, with one mean-value k-point and smooth cutoffs centred on 510 eV (HSE06 and HISS) and 540 eV (DD-r²SCAN and r²SCAN). Each charge's start came from a search of many sites, shapes and spins in r²SCAN and HSE06. HSE06 relaxed those starts. To find two states that a downhill path joins, one charge's structure is then given the other charge and relaxed. Each method relaxed both states at those spins, and followed each along the line through the minima, with closed shells kept unpolarised. Lower electronic states were searched for at both minima's structures, and not at the other points. The points take a looser SCF tolerance than the default, which moved a test's energy by under 0.2 meV. Where the carrier leaves its orbital on the defect, the difference of the two curves is extended as a straight line. Levels have Kumagai and Oba's correction (Phys. Rev. B 89, 195205), and count from that method's own band edges. The ions beyond the cell are added, as a second vibration that a point charge displaces, to the relaxation energies, Huang–Rhys factors, light, barriers and cross-sections. Cross-sections follow Alkauskas, Yan and Van de Walle (Phys. Rev. B 90, 075202), on each method's anharmonic curves. All take HSE06's electron–phonon coupling with the bands within 26 meV of the edge, uncorrected for the cell's charge, and a point charge's Sommerfeld factor at HSE06's harmonic mean mass. That analysis is by our own code. There is no spin–orbit coupling, dispersion term, vibrational entropy or narrowing of the gap by vibrations.", "lab_check": {"result": "This kind missed most of the marks that were set before it was compared with measurements. Only its levels passed. The figures are HSE06's, mostly for Si, Ge and GaN, and no gate oxide or silicon nitride was checked.", "levels": "Passed in HSE06 and DD-r²SCAN, and missed in the other two. 55 of 57 were found, and missed by 0.13 eV on average (10% of the gap), and by up to 0.67. DD-r²SCAN's missed by 0.13, HISS's by 0.18 and r²SCAN's by 0.28. Differences within a host missed by 0.14 eV, which is 90% of their mean size, though those over 0.2 eV had the right sign in 93% of pairs. The only three in oxides (Ga₂O₃ and ZnO) were all about 0.4 eV too shallow (34 to 71% of their depth). HSE06's gaps of GaN and AlN are 8% too narrow, and the other hybrids' 5 to 16% too wide. Oxides' gaps may be further off.", "relaxation_energies": "Missed. 20 were too large by 0.17 eV on average (53% of the measured mean), as an offset and not a factor, and the other hybrids' were larger still. In GaN about 0.07 eV of that comes from how the measured ones are defined. Changes within a host were good to 28%, and those over 0.1 eV had the right sign in 96% of pairs. Ten phonon energies were 37% too low, largely as they leave out the ions beyond the cell.", "light": "Missed. All 16 energies were too low, by 0.45 eV on average (17%; DD-r²SCAN's missed by 12% and HISS's by 11%) and by up to 1.3 in ZnO, though changes over 0.2 eV within a host all had the right sign. Ten widths in GaN were within 11% on average, but their order was unreliable.", "cross_sections": "Missed badly. 30 of 44 got a value. The 16 that release under three times their relaxation energy were off by a median factor of 10, and by up to 10⁵. The other 14 were off by a median factor of about 6,000, and by up to 10¹⁰ or more, nearly all too low, as were all 7 at attractive centres.", "barriers": "Missed. The cross-sections' own had a value for only 11, which missed by 0.02 eV on average, or as much as their size. Of the 16 classical barriers on the curves, 8 were under 0.1 eV, and the rest were 0.12 to 2.3 eV. So a high barrier or a small cross-section here doesn't show that the real capture is slow."}, "known_error": "A random sample, of 69 levels of 25 defects, was repeated in HSE06 in a cell about twice as large, at one k-point. In gaps over 2 eV the levels moved by 0.3% of the gap on average, the relaxation energies by 1.5% of their mean and the barriers by 5% of theirs. In narrower gaps those were 1.3%, 7% and 27%, the last mostly in a few cases. Cross-sections typically moved under twofold, but at worst by over 10⁵ (in Ge). By the later, fuller set of those repeats, about one in nine distances between the minima, and one in seven Huang–Rhys factors, moved by 10% or more. Searching 26 crossings in all coordinates changed their barriers by about 20% of their mean, and lowered 5 by over 0.1 eV. In a small cell, VASP's HSE06 repeated 172 sums of the two relaxation energies to 0.3% of their mean in the wider gaps, and to 0.5% in the narrower. In one more it ended in another electronic state, and was 55% higher. A barrier that rests on an extended curve is rough. Searching 47 defects again, with three times the random moves, found a state that was over 0.1 eV lower at 5 of their 154 stable charges (3%), all in oxides.", "definitions": "Q is the mass-weighted distance along the straight line from the higher charge's minimum (x = 0) to the lower's (x = 1). A charge's relaxation energy is its energy at the other's structure above its own minimum. Its phonon energy is from the cell's curvature along Q about that minimum, and its Huang–Rhys factor counts the phonons in its relaxation. A barrier on the curves is the least classical energy at which the two states meet, with the carrier at its band's edge. Tunnelling or a crossing off the line can make a real activation energy far lower, and a repulsive centre's field adds to it. Marcus's is (released − λ)²/4λ, for the mean relaxation energy λ, where the two are within twofold. A capture is inverted if it releases more than the final charge's relaxation energy. Light's energies are vertical ones, between the level and that band's edge. They're given where they lie in the gap and both charges keep the carrier on the defect, and don't show that it glows. A width is at half height, for a Gaussian. It takes one vibration along the line for all those in the cell, and so is narrower than they would give wherever soft and stiff ones both take part. A cross-section is for direct capture by many phonons alone, into one final structure, and is the coefficient over √(3kT/m), with the density-of-states mass. It leaves out capture through excited or hydrogen-like states, other vibrations, Auger capture and light, so a real one can be far larger. The carrier is taken to be in its band, though many oxides trap holes by themselves. A host's atom between the sites, with an empty site beside it, has sometimes just swung aside by about 1 Å, with its bonds whole. A small v is a vacancy.", "notes_with_values_in_HSE06_unless_they_name_another_method": ["Some of these results are doubtful; see the notes after them."], "band_gap_eV": {"HSE06": 7.82, "DD-r²SCAN": 10.58, "HISS": 8.97, "r²SCAN": 6.61}, "level_above_valence_band_eV": {"HSE06": 0.68, "DD-r²SCAN": 2.73, "HISS": 1.63, "r²SCAN": -0.07}, "distance_between_the_minima_u½Å": {"HSE06": 3.65, "DD-r²SCAN": 4.19, "HISS": 4.23, "r²SCAN": 0.98}, "longest_move_of_an_atom_Å": {"HSE06": 0.28, "DD-r²SCAN": 0.31, "HISS": 0.31, "r²SCAN": 0.06}, "part_of_each_relaxation_energy_from_ions_beyond_the_cell_eV": 0.33, "states": [{"charge": 1, "net_spin_μB": 4, "structure_in_HSE06": "One Cu lies on a 4-fold site of Si, with 4 O at 1.74 to 1.99 Å.", "relaxation_is_a_rough_one_from_an_extended_curve_in": "r²SCAN", "relaxation_energy_eV": {"HSE06": 1.0, "DD-r²SCAN": 1.58, "HISS": 1.55, "r²SCAN": 0.47}, "phonon_energy_meV": {"HSE06": 26, "DD-r²SCAN": 25, "HISS": 26, "r²SCAN": 34}, "Huang_Rhys_factor": {"HSE06": 28.0, "DD-r²SCAN": 52.0, "HISS": 50.0, "r²SCAN": 6.8}}, {"charge": 0, "net_spin_μB": 3, "structure_in_HSE06": "One Cu lies on a 4-fold site of Si, with 4 O at 1.78 to 1.79 Å.", "relaxation_energy_eV": {"HSE06": 1.26, "DD-r²SCAN": 1.15, "HISS": 1.02, "r²SCAN": 0.53}, "phonon_energy_meV": {"HSE06": 28, "DD-r²SCAN": 30, "HISS": 25, "r²SCAN": 42}, "Huang_Rhys_factor": {"HSE06": 36.0, "DD-r²SCAN": 30.0, "HISS": 30.0, "r²SCAN": 7.4}}], "electron_capture": {"reaction": "Cu_Si(+1) + e⁻ → Cu_Si(0)", "centre": "attractive", "energy_released_eV": {"HSE06": 7.15, "DD-r²SCAN": 7.85, "HISS": 7.35, "r²SCAN": 6.68}, "barrier_rests_on_an_extended_curve_in": "HSE06, DD-r²SCAN, HISS and r²SCAN", "barrier_on_the_curves_eV": {"HSE06": "over 2.5", "DD-r²SCAN": "over 2.5", "HISS": "over 2.5", "r²SCAN": "over 2.5"}, "Marcus's_barrier_eV": {"HSE06": "over 2.5", "DD-r²SCAN": "over 2.5", "HISS": "over 2.5", "r²SCAN": "over 2.5"}, "emitted_light_eV": {"HSE06": 5.88, "DD-r²SCAN": 6.7, "HISS": 6.32, "r²SCAN": 6.15}, "its_width_at_0_K_eV": {"r²SCAN": 0.53}, "absorbed_light_that_frees_the_carrier_eV": {"DD-r²SCAN": 9.43, "HISS": 8.89}, "no_cross_section": "No usable electron–phonon coupling was obtained."}, "hole_capture": {"reaction": "Cu_Si(0) + h⁺ → Cu_Si(+1)", "centre": "neutral", "energy_released_eV": {"HSE06": 0.68, "DD-r²SCAN": 2.73, "HISS": 1.63, "r²SCAN": -0.07}, "barrier_rests_on_an_extended_curve_in": "HSE06, DD-r²SCAN, HISS and r²SCAN", "barrier_on_the_curves_eV": {"HSE06": 0.06, "HISS": 0.0}, "Marcus's_barrier_eV": {"HSE06": 0.05, "DD-r²SCAN": 0.34, "HISS": 0.02, "r²SCAN": 0.17}, "emitted_light_eV": {"DD-r²SCAN": 1.15, "HISS": 0.08}, "its_width_at_0_K_eV": {"DD-r²SCAN": 0.59}, "absorbed_light_that_frees_the_carrier_eV": {"HSE06": 1.94, "DD-r²SCAN": 3.89, "HISS": 2.65, "r²SCAN": 0.46}, "no_cross_section": "No usable electron–phonon coupling was obtained."}, "agreement_between_methods": {"the_level_lies": {"in the gap's lower half": "HSE06, DD-r²SCAN and HISS", "outside the gap": "r²SCAN"}, "the_lower_barrier_on_the_curves_is": {"the hole's": "HSE06, DD-r²SCAN, HISS and r²SCAN"}, "the_electron's_capture_is": {"inverted": "HSE06, DD-r²SCAN, HISS and r²SCAN"}, "the_hole's_capture_is": {"not inverted": "HSE06 and r²SCAN", "inverted": "DD-r²SCAN and HISS"}, "range_of_λ_among_the_hybrids_as_percent_of_its_mean": 19}, "atoms_in_HSE06": {"orbital_that_takes_the_carrier": "By Löwdin's projections at x = 0.5 and one k-point, which can make like atoms differ, it has 40% on O4 (mostly p), 38% on O3 (mostly p) and 6% on Cu1 (mostly d), and 1% on the half of the atoms that is furthest from the defect.", "bonds_and_near_distances_that_change_most_Å_from_+1_to_0": ["O4–Cu1 1.990 → 1.791", "O3–Cu1 1.986 → 1.790", "O1–O3 2.84 → 2.94", "O3–Si2 1.686 → 1.629", "Si1–O4 1.687 → 1.630", "O2–Cu1 1.735 → 1.779", "O1–Cu1 1.735 → 1.778"], "columns": "atom | place at x = 0, in Å from the defect's middle | move to x = 1, in Å | moments at x = 0 and 1, in μB | Bader charges likewise", "nearest_atoms": ["Cu1 | 0.00 0.00 0.00 | 0.14 0.24 0.00 | 0.99 1.21 | 1.44 1.58", "O1 | 0.23 -0.84 -1.50 | -0.15 -0.10 0.17 | 0.45 0.38 | -1.18 -1.25", "O2 | -0.84 -0.23 1.50 | -0.01 -0.16 -0.16 | 0.44 0.38 | -1.19 -1.25", "O3 | -0.43 1.81 -0.71 | -0.04 0.03 0.17 | 0.86 0.39 | -0.86 -1.24", "O4 | 1.77 0.56 0.70 | 0.05 -0.03 -0.18 | 0.86 0.40 | -0.86 -1.23", "Si1 | 2.74 -0.09 1.92 | -0.08 0.07 -0.11 | 0.03 0.02 | 3.33 3.33", "Si2 | -1.46 2.33 -1.93 | 0.10 -0.04 0.12 | 0.03 0.02 | 3.33 3.33"]}, "curves_in_HSE06": {"columns": "x | Q in u½Å | the cell's energy in eV above its own minimum, of Cu_Si(+1) | of Cu_Si(0). Brackets mark a point that the curve leaves out, as one charge's electrons are changing their state there or before it, and a dash one that wasn't obtained.", "points": ["-1.42 | -5.19 | 2.589 | –", "-1.06 | -3.85 | 1.404 | –", "-0.71 | -2.59 | 0.615 | –", "-0.38 | -1.38 | 0.168 | (1.432)", "0.00 | 0.00 | 0.000 | (0.931)", "0.25 | 0.91 | 0.063 | 0.570", "0.50 | 1.82 | 0.230 | 0.275", "0.75 | 2.74 | 0.462 | 0.074", "1.00 | 3.65 | (0.663) | 0.000", "1.35 | 4.92 | (1.079) | 0.165", "1.66 | 6.05 | (1.555) | 0.612", "1.99 | 7.25 | – | 1.400", "2.34 | 8.52 | – | 2.580"]}, "host_crystal": {"primitive_cell_Å": ["4.9192 0.0000 0.0000", "-2.4596 4.2602 0.0000", "0.0000 0.0000 5.4160"], "supercell_matrix": [[-2, 1, 0], [-2, -3, 0], [2, 1, 2]], "nearest_image_Å": 13, "means_over_directions_in_r²SCAN": {"optical_permittivity": 2.4, "static_permittivity": 4.5, "mean_longitudinal_optical_phonon_meV": 124}, "masses_of_one_band_and_valley_in_HSE06": {"electron": {"density_of_states": 0.49, "harmonic_mean": 0.49}, "hole": {"density_of_states": 4.2, "harmonic_mean": 3.0}}}, "notes_on_the_results": {"notes_with_values_in_HSE06_unless_they_name_another_method": ["The search for starts, in HSE06 or r²SCAN, met a state a little under its own lowest Cu_Si(+1), at this charge or another, in which the host had rearranged further or another defect had formed. That state wasn't taken as a start.", "At the other charge's structure Cu_Si(+1) has a lower electronic state than the one whose values are given: by 0.10 eV in HISS (net spin 4 μB).", "In HSE06, DD-r²SCAN and HISS the carrier changes its orbital on the defect between the minima. The curves keep to one orbital, so barriers beyond that change are less sure.", "In HSE06 a second electron changes its orbital between the two states, so a real capture probably passes through an excited state.", "In DD-r²SCAN and r²SCAN an atom ended over 0.25 Å from its start, so the values are for another structure than HSE06's.", "In r²SCAN the level lies outside the gap, so one of the two charges would give up its carrier to a band.", "A level that involves a strongly relaxed state can depend on the cell. "]}, "run_times": ["HSE06 relaxation and search for lower electronic states in our DFT code, 3 runs (144 atoms): 40 to 50 s each on one H100.", "HSE06 in our DFT code: both charges' relaxations, the points of both curves, and the searches for lower electronic states (144 atoms): 262 s on one H100.", "HSE06 relaxation of the perfect supercell, and band edges in the primitive cell, in our DFT code (144 atoms): 15 s on one H200.", "HSE06 electron–phonon couplings with the band edges in our DFT code (144 atoms): 155 s on one H100.", "DD-r²SCAN in our DFT code: both charges' relaxations, the points of both curves, and the searches for lower electronic states (144 atoms): 503 s on one H100.", "DD-r²SCAN relaxation of the perfect supercell, and band edges in the primitive cell, in our DFT code (144 atoms): 14 s on one H200.", "HISS in our DFT code: both charges' relaxations, the points of both curves, and the searches for lower electronic states (144 atoms): 358 s on one H100.", "HISS relaxation of the perfect supercell, and band edges in the primitive cell, in our DFT code (144 atoms): 24 s on one H200.", "r²SCAN in our DFT code: both charges' relaxations, the points of both curves, and the searches for lower electronic states (144 atoms): 1,038 s on 32 vCPUs (AMD EPYC 9755).", "r²SCAN relaxation of the perfect supercell, and band edges in the primitive cell, in our DFT code (144 atoms): 10 s on 32 vCPUs (AMD EPYC)."]}